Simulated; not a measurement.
{"formula": "Nb5V2Mo5", "space_group": "C2/m", "property": "Bader charges", "method": {"name": "r²SCAN, with Bader's analysis of the density", "program": "our DFT code", "known_error": "In our tests on over 100 crystals, our DFT code's and VASP's mean charges of an element differed by 0.01 e in the median, and by about 0.3 e at most, in perchlorates, where our DFT code's match a calculation with all the electrons."}, "notes": ["Sites are numbered by element in the order of the structure's list, and are given only where an element's atoms differ by 0.05 e or more.", "A Bader charge is not an oxidation state: in a salt it's usually smaller, and in an alloy it also counts how the atoms share the space.", "Our own script averages the atoms' charges, and gives any maximum of the density on a bond between two like atoms of a non-metal or metalloid to those atoms.", "Electrons between the atoms, as in an electride, count as an atom's unless the density has a maximum there."], "structure": {"cell": {"a": 13.457, "b": 4.464, "c": 7.842, "beta": 124.81}, "sites": [["Nb", "2a", 0, 0, 0], ["Nb", "4i", 0.0862, 0, 0.4204], ["Nb", "4i", 0.1694, 0, 0.838], ["V", "4i", 0.3323, 0, 0.6697], ["Mo", "2d", 0, 0.5, 0.5], ["Mo", "4i", 0.2498, 0, 0.2584], ["Mo", "4i", 0.4185, 0, 0.0857]], "relaxed_in": "r²SCAN", "starting_structure": "a calculated one from the Alexandria database"}, "values": {"mean_charges_e": {"Nb": 0.37, "V": 0.53, "Mo": -0.58}, "charges_of_unlike_sites_e": {"Nb1": 0.4, "Nb2": 0.27, "Nb3": 0.46, "Mo1": -0.45, "Mo2": -0.65, "Mo3": -0.58}, "mean_basin_volumes_Å3": {"Nb": 15.6, "V": 12.0, "Mo": 18.3}}, "ground_state": {"method": "r²SCAN", "program": "our DFT code", "energy_above_hull_meV_per_atom": 54, "magnetic_order": "none"}, "run_times": {"this_property": ["Our DFT code, r²SCAN single point with Bader charges (12 atoms, 540 k-points): 25 s on 16 vCPUs (Intel Xeon)."]}}